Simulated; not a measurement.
{"formula": "CaV2O4", "space_group": "P2_1/c", "property": "infrared spectrum", "method": {"name": "r²SCAN+U (U = 1 eV on V), from the harmonic vibrations at Γ and the Born charges, with those charges from Berry phases, and with the electronic permittivity in HSE06", "program": "dft", "known_error": "In our tests of r²SCAN on 200 measured infrared and Raman lines of 41 crystals, half of the frequencies were within 1.6% and nine in ten within 7%, soft ones worst, but no intensity was compared with a measurement; none of those tests was on a magnet."}, "notes": ["In our tests HSE06's electronic permittivity was 5% below the measured one in MnO, and 7 to 25% below PBEsol+U's in four oxides.", "By symmetry, the optical modes are 21Ag + 21Bg, seen in Raman spectra alone; and 20Au + 19Bu, seen in infrared spectra alone.", "The lines are at their harmonic, transverse frequencies. Stability away from Γ wasn't calculated. Intensities are areas, averaged over directions and for a mole of the formula as it's written. A relative one has the largest as 100, and is null where symmetry forbids the line. Brackets give the direction of the field that is absorbed. Only the main shares of the kinetic energy are given. A line with no motion named may still stretch bonds.", "The remaining notes are on the crystal's structure and ground state.", "In our tests on oxides, the gap in r²SCAN with a U missed measured ones by 0.5 eV on average, and was about as often too wide as too narrow.", "r²SCAN+U can choose the wrong magnetic order, or give one to a crystal that really has none.", "With a U, an order of the d orbitals can distort a crystal far more than it really does."], "caution": "Some of these results are doubtful; see the notes after them.", "values": {"infrared_active_lines": 39, "strongest_line_cm-1": 442, "its_intensity_km_per_mol": 1044, "total_intensity_km_per_mol": 6159, "highest_polar_longitudinal_frequency_cm-1": 728, "lines": [{"frequency_cm-1": 118, "symmetry": "Au (∥ b)", "relative_intensity": 0, "raman_active": false, "kinetic_energy": "V 61%, O 22%, Ca 17%"}, {"frequency_cm-1": 122, "symmetry": "Ag", "relative_intensity": null, "raman_active": true, "kinetic_energy": "V 53%, O 26%, Ca 21%"}, {"frequency_cm-1": 129, "symmetry": "Bu (⊥ b)", "relative_intensity": 0, "raman_active": false, "kinetic_energy": "V 58%, O 34%"}, {"frequency_cm-1": 134, "symmetry": "Au (∥ b)", "relative_intensity": 0, "raman_active": false, "kinetic_energy": "V 60%, O 26%"}, {"frequency_cm-1": 135, "symmetry": "Au (∥ b)", "relative_intensity": 0, "raman_active": false, "kinetic_energy": "V 45%, Ca 31%, O 24%"}, {"frequency_cm-1": 148, "symmetry": "Bu (⊥ b)", "relative_intensity": 0, "raman_active": false, "kinetic_energy": "V 49%, Ca 27%, O 23%"}, {"frequency_cm-1": 153, "symmetry": "Ag", "relative_intensity": null, "raman_active": true, "kinetic_energy": "Ca 41%, V 41%, O 18%"}, {"frequency_cm-1": 165, "symmetry": "Bg", "relative_intensity": null, "raman_active": true, "kinetic_energy": "Ca 85%"}, {"frequency_cm-1": 168, "symmetry": "Bu (⊥ b)", "relative_intensity": 0, "raman_active": false, "kinetic_energy": "V 67%, O 22%"}, {"frequency_cm-1": 180, "symmetry": "Ag", "relative_intensity": null, "raman_active": true, "kinetic_energy": "Ca 59%, V 33%"}, {"frequency_cm-1": 185, "symmetry": "Au (∥ b)", "relative_intensity": 0, "raman_active": false, "kinetic_energy": "V 47%, Ca 36%, O 17%"}, {"frequency_cm-1": 186, "symmetry": "Bg", "relative_intensity": null, "raman_active": true, "kinetic_energy": "V 78%"}, {"frequency_cm-1": 188, "symmetry": "Au (∥ b)", "relative_intensity": 2, "raman_active": false, "kinetic_energy": "Ca 45%, V 42%"}, {"frequency_cm-1": 188, "symmetry": "Bg", "relative_intensity": null, "raman_active": true, "kinetic_energy": "V 51%, Ca 34%"}, {"frequency_cm-1": 194, "symmetry": "Ag", "relative_intensity": null, "raman_active": true, "kinetic_energy": "Ca 69%, V 23%"}, {"frequency_cm-1": 196, "symmetry": "Bu (⊥ b)", "relative_intensity": 3, "raman_active": false, "kinetic_energy": "Ca 69%, V 25%"}, {"frequency_cm-1": 205, "symmetry": "Bg", "relative_intensity": null, "raman_active": true, "kinetic_energy": "V 57%, O 27%, Ca 16%"}, {"frequency_cm-1": 211, "symmetry": "Bg", "relative_intensity": null, "raman_active": true, "kinetic_energy": "V 51%, O 37%"}, {"frequency_cm-1": 217, "symmetry": "Ag", "relative_intensity": null, "raman_active": true, "kinetic_energy": "V 48%, Ca 39%"}, {"frequency_cm-1": 225, "symmetry": "Ag", "relative_intensity": null, "raman_active": true, "kinetic_energy": "V 68%, O 17%"}, {"frequency_cm-1": 232, "symmetry": "Bg", "relative_intensity": null, "raman_active": true, "kinetic_energy": "Ca 46%, V 33%, O 21%"}, {"frequency_cm-1": 233, "symmetry": "Bu (⊥ b)", "relative_intensity": 4, "raman_active": false, "kinetic_energy": "Ca 41%, V 34%, O 26%"}, {"frequency_cm-1": 239, "symmetry": "Au (∥ b)", "relative_intensity": 7, "raman_active": false, "kinetic_energy": "V 55%, O 29%, Ca 16%"}, {"frequency_cm-1": 270, "symmetry": "Au (∥ b)", "relative_intensity": 20, "raman_active": false, "kinetic_energy": "Ca 53%, O 30%, V 17%"}, {"frequency_cm-1": 270, "symmetry": "Bu (⊥ b)", "relative_intensity": 36, "raman_active": false, "kinetic_energy": "Ca 51%, O 28%, V 20%"}, {"frequency_cm-1": 279, "symmetry": "Ag", "relative_intensity": null, "raman_active": true, "kinetic_energy": "O 53%, V 45%"}, {"frequency_cm-1": 287, "symmetry": "Bg", "relative_intensity": null, "raman_active": true, "kinetic_energy": "O 39%, V 37%, Ca 24%"}, {"frequency_cm-1": 289, "symmetry": "Au (∥ b)", "relative_intensity": 1, "raman_active": false, "kinetic_energy": "O 75%"}, {"frequency_cm-1": 302, "symmetry": "Ag", "relative_intensity": null, "raman_active": true, "kinetic_energy": "O 70%, Ca 19%"}, {"frequency_cm-1": 303, "symmetry": "Bg", "relative_intensity": null, "raman_active": true, "kinetic_energy": "V 39%, Ca 32%, O 29%"}, {"frequency_cm-1": 312, "symmetry": "Bg", "relative_intensity": null, "raman_active": true, "kinetic_energy": "V 41%, O 34%, Ca 25%"}, {"frequency_cm-1": 314, "symmetry": "Ag", "relative_intensity": null, "raman_active": true, "kinetic_energy": "V 78%, O 18%"}, {"frequency_cm-1": 316, "symmetry": "Bu (⊥ b)", "relative_intensity": 3, "raman_active": false, "kinetic_energy": "O 43%, V 33%, Ca 24%"}, {"frequency_cm-1": 322, "symmetry": "Au (∥ b)", "relative_intensity": 0, "raman_active": false, "kinetic_energy": "Ca 47%, O 29%, V 24%"}, {"frequency_cm-1": 337, "symmetry": "Bu (⊥ b)", "relative_intensity": 5, "raman_active": false, "kinetic_energy": "O 55%, V 29%, Ca 16%"}, {"frequency_cm-1": 352, "symmetry": "Bu (⊥ b)", "relative_intensity": 12, "raman_active": false, "kinetic_energy": "O 75%, V 21%"}, {"frequency_cm-1": 370, "symmetry": "Bg", "relative_intensity": null, "raman_active": true, "kinetic_energy": "V 75%, O 24%"}, {"frequency_cm-1": 378, "symmetry": "Au (∥ b)", "relative_intensity": 6, "raman_active": false, "kinetic_energy": "O 90%", "motion": "stretches V–O"}, {"frequency_cm-1": 378, "symmetry": "Ag", "relative_intensity": null, "raman_active": true, "kinetic_energy": "V 51%, O 35%"}, {"frequency_cm-1": 381, "symmetry": "Bu (⊥ b)", "relative_intensity": 45, "raman_active": false, "kinetic_energy": "O 78%, V 20%"}, {"frequency_cm-1": 384, "symmetry": "Ag", "relative_intensity": null, "raman_active": true, "kinetic_energy": "O 78%, V 21%", "motion": "stretches V–O"}, {"frequency_cm-1": 388, "symmetry": "Bg", "relative_intensity": null, "raman_active": true, "kinetic_energy": "O 80%, V 18%", "motion": "stretches V–O"}, {"frequency_cm-1": 389, "symmetry": "Au (∥ b)", "relative_intensity": 71, "raman_active": false, "kinetic_energy": "O 68%, V 31%"}, {"frequency_cm-1": 410, "symmetry": "Bu (⊥ b)", "relative_intensity": 69, "raman_active": false, "kinetic_energy": "O 76%, V 23%", "motion": "stretches V–O"}, {"frequency_cm-1": 420, "symmetry": "Au (∥ b)", "relative_intensity": 2, "raman_active": false, "kinetic_energy": "O 69%, V 30%", "motion": "stretches V–O"}, {"frequency_cm-1": 423, "symmetry": "Bg", "relative_intensity": null, "raman_active": true, "kinetic_energy": "O 89%", "motion": "stretches V–O"}, {"frequency_cm-1": 427, "symmetry": "Bu (⊥ b)", "relative_intensity": 10, "raman_active": false, "kinetic_energy": "O 86%", "motion": "stretches V–O"}, {"frequency_cm-1": 428, "symmetry": "Au (∥ b)", "relative_intensity": 0, "raman_active": false, "kinetic_energy": "O 82%, V 18%", "motion": "stretches V–O"}, {"frequency_cm-1": 429, "symmetry": "Ag", "relative_intensity": null, "raman_active": true, "kinetic_energy": "O 64%, V 33%", "motion": "stretches V–O"}, {"frequency_cm-1": 436, "symmetry": "Ag", "relative_intensity": null, "raman_active": true, "kinetic_energy": "O 69%, V 27%", "motion": "stretches V–O"}, {"frequency_cm-1": 437, "symmetry": "Bg", "relative_intensity": null, "raman_active": true, "kinetic_energy": "O 88%", "motion": "stretches V–O"}, {"frequency_cm-1": 442, "symmetry": "Bu (⊥ b)", "relative_intensity": 100, "raman_active": false, "kinetic_energy": "O 79%, V 18%", "motion": "stretches V–O"}, {"frequency_cm-1": 442, "symmetry": "Au (∥ b)", "relative_intensity": 2, "raman_active": false, "kinetic_energy": "O 80%, V 18%", "motion": "stretches V–O"}, {"frequency_cm-1": 444, "symmetry": "Ag", "relative_intensity": null, "raman_active": true, "kinetic_energy": "O 95%", "motion": "stretches V–O"}, {"frequency_cm-1": 446, "symmetry": "Bg", "relative_intensity": null, "raman_active": true, "kinetic_energy": "O 83%, V 15%", "motion": "stretches V–O"}, {"frequency_cm-1": 448, "symmetry": "Ag", "relative_intensity": null, "raman_active": true, "kinetic_energy": "O 89%", "motion": "stretches V–O"}, {"frequency_cm-1": 462, "symmetry": "Bu (⊥ b)", "relative_intensity": 18, "raman_active": false, "kinetic_energy": "O 84%, V 16%", "motion": "stretches V–O"}, {"frequency_cm-1": 463, "symmetry": "Au (∥ b)", "relative_intensity": 3, "raman_active": false, "kinetic_energy": "O 87%", "motion": "stretches V–O"}, {"frequency_cm-1": 467, "symmetry": "Bg", "relative_intensity": null, "raman_active": true, "kinetic_energy": "O 78%, V 21%"}, {"frequency_cm-1": 472, "symmetry": "Au (∥ b)", "relative_intensity": 5, "raman_active": false, "kinetic_energy": "O 86%", "motion": "stretches V–O"}, {"frequency_cm-1": 472, "symmetry": "Ag", "relative_intensity": null, "raman_active": true, "kinetic_energy": "O 88%"}, {"frequency_cm-1": 473, "symmetry": "Bg", "relative_intensity": null, "raman_active": true, "kinetic_energy": "O 93%", "motion": "stretches V–O"}, {"frequency_cm-1": 475, "symmetry": "Bu (⊥ b)", "relative_intensity": 20, "raman_active": false, "kinetic_energy": "O 79%, V 21%", "motion": "stretches V–O"}, {"frequency_cm-1": 477, "symmetry": "Bg", "relative_intensity": null, "raman_active": true, "kinetic_energy": "O 88%", "motion": "stretches V–O"}, {"frequency_cm-1": 481, "symmetry": "Ag", "relative_intensity": null, "raman_active": true, "kinetic_energy": "O 91%", "motion": "stretches V–O"}, {"frequency_cm-1": 486, "symmetry": "Au (∥ b)", "relative_intensity": 95, "raman_active": false, "kinetic_energy": "O 85%, V 15%", "motion": "stretches V–O"}, {"frequency_cm-1": 504, "symmetry": "Bu (⊥ b)", "relative_intensity": 43, "raman_active": false, "kinetic_energy": "O 92%", "motion": "stretches V–O"}, {"frequency_cm-1": 506, "symmetry": "Ag", "relative_intensity": null, "raman_active": true, "kinetic_energy": "O 80%, V 19%", "motion": "stretches V–O"}, {"frequency_cm-1": 536, "symmetry": "Bg", "relative_intensity": null, "raman_active": true, "kinetic_energy": "O 94%", "motion": "stretches V–O"}, {"frequency_cm-1": 548, "symmetry": "Ag", "relative_intensity": null, "raman_active": true, "kinetic_energy": "O 93%", "motion": "stretches V–O"}, {"frequency_cm-1": 561, "symmetry": "Bu (⊥ b)", "relative_intensity": 0, "raman_active": false, "kinetic_energy": "O 78%, V 22%", "motion": "stretches V–O"}, {"frequency_cm-1": 568, "symmetry": "Au (∥ b)", "relative_intensity": 2, "raman_active": false, "kinetic_energy": "O 86%"}, {"frequency_cm-1": 587, "symmetry": "Ag", "relative_intensity": null, "raman_active": true, "kinetic_energy": "O 98%", "motion": "stretches V–O"}, {"frequency_cm-1": 607, "symmetry": "Bg", "relative_intensity": null, "raman_active": true, "kinetic_energy": "O 88%", "motion": "stretches V–O"}, {"frequency_cm-1": 628, "symmetry": "Au (∥ b)", "relative_intensity": 2, "raman_active": false, "kinetic_energy": "O 83%, V 15%", "motion": "stretches V–O"}, {"frequency_cm-1": 631, "symmetry": "Bg", "relative_intensity": null, "raman_active": true, "kinetic_energy": "O 87%", "motion": "stretches V–O"}, {"frequency_cm-1": 639, "symmetry": "Bu (⊥ b)", "relative_intensity": 0, "raman_active": false, "kinetic_energy": "O 91%", "motion": "stretches V–O"}, {"frequency_cm-1": 668, "symmetry": "Au (∥ b)", "relative_intensity": 2, "raman_active": false, "kinetic_energy": "O 88%", "motion": "stretches V–O"}, {"frequency_cm-1": 669, "symmetry": "Ag", "relative_intensity": null, "raman_active": true, "kinetic_energy": "O 91%", "motion": "stretches V–O"}, {"frequency_cm-1": 669, "symmetry": "Bu (⊥ b)", "relative_intensity": 0, "raman_active": false, "kinetic_energy": "O 82%, V 17%", "motion": "stretches V–O"}, {"frequency_cm-1": 680, "symmetry": "Bg", "relative_intensity": null, "raman_active": true, "kinetic_energy": "O 87%", "motion": "stretches V–O"}]}, "structure": {"cell": {"a": 3.021, "b": 10.671, "c": 9.198, "beta": 90.84}, "sites": [["Ca", "4e", 0.2404, 0.154, 0.244], ["V", "4e", 0.2499, 0.1118, 0.5664], ["V", "4e", 0.2563, 0.6048, 0.581], ["O", "4e", 0.2225, 0.2188, 0.9782], ["O", "4e", 0.2484, 0.5725, 0.0819], ["O", "4e", 0.2583, 0.5253, 0.3835], ["O", "4e", 0.271, 0.6632, 0.7907]], "relaxed_in": "r²SCAN+U (U = 1 eV on V)", "starting_structure": "a measured one from the Crystallography Open Database"}, "ground_state": {"method": "r²SCAN+U", "program": "dft", "energy_above_hull_meV_per_atom": 0, "magnetic_order": "antiferromagnetic"}, "notes_on_the_results": {"notes": ["The second strongest line, at 486 cm⁻¹, is 95% as strong as the strongest, so a small error could make them change places.", "The Born charges, as means over directions and each element's atoms, are 2.58 for Ca, 3.42 for V and −2.36 for O.", "The remaining notes are on the crystal's structure and ground state.", "The crystal's relaxation began in space group Pnma with 28 atoms in the primitive cell, and didn't keep that symmetry."]}, "run_times": {"this_property": ["r²SCAN+U finite-difference Γ-point phonons with their ground state (56 atoms, 45 k-points, spin-polarised): 6.5 h on 16 vCPUs (AMD EPYC).", "r²SCAN+U single point with Berry-phase polarisation, 43 runs (56 atoms, 96 k-points, spin-polarised): 6.4 to 31 min each on 32 vCPUs, summing to 7.7 h.", "HSE06 single point (56 atoms, 12 k-points, spin-polarised): 56 min on 16 vCPUs (Intel Xeon).", "HSE06 DFPT permittivity and Born charges with their ground state (56 atoms, 12 k-points, spin-polarised): 3.5 h on 32 vCPUs (AMD EPYC).", "Together these used 480 vCPU-hours."]}}